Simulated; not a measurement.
{"material": "amorphous SiO₂/largely crystalline HfO₂ with an oxide layer of 75% Pm and 25% Sn", "family": "dipole layers between amorphous silica and largely crystalline hafnia", "design": {"dopant": "Sn", "codopant": "Pm", "share": 75}, "added_cations_1e14_per_cm2": {"Pm": 5.44, "Sn": 1.81}, "method": "Learned potentials made this structure. NEP89 quenched the two films, and PET-MAD relaxed them, and then, with every mass set to 25 u, melted the middle of the stack at 5000 K, held it at 3200 K for 4.5 ps, cooled it to 1400 K in 9 ps and then to 100 K, and relaxed it. r²SCAN in our DFT code at 500 eV (PAW, Γ point, dipole correction) then relaxed it for up to 12 steps, towards 0.12 eV/Å. Atoms tagged 0 stayed where the potentials put them, and those tagged 2 moved as one body. The undoped stacks' and crystalline oxides' values were calculated beforehand in our DFT code, with the same PAW files. A threshold shift is the vacuum step of a blank, which is the same stack with a layer of HfO₂, less this stack's. The learned potential is poor for open 4f shells, so it melted La in place of Pm, and only the DFT relaxation tells the two apart. There Pm is trivalent, with its 4f electrons held in the core, so their levels are left out of the gap.", "check_against_measurements": "This method missed its check: for six elements, differences between mean shifts were 0.32 V off, where 0.25 was allowed and predicting no change gives 0.44. That supports a large change's direction, and not its size. The other quantities are unchecked. No measured shift was compared for Pm. No measured shift was compared for Sn.", "limits": "There is no silicon channel, gate metal or fixed charge, and the layer was put at the interface by hand. The potentials have no explicit long-range electrostatics. PET-MAD's energies favour large dipoles more than r²SCAN's do, so it probably exaggerates differences between layers. The slab's free faces can set its gap. The melt's height is fixed by an assumed volume for each oxide, which the added thickness mostly repeats.", "note": "This is one small glass. Its step scatters from glass to glass by 0.6 to 1.2 V, depending on the layer, so only the mean of many is a prediction. A state's shares are as our DFT code divides it among the atoms, and another division would give other shares.", "caution": "Some of these results are doubtful; see the notes after them.", "zero_of_the_shifts": "The blank only adds HfO₂ to HfO₂, which should shift nothing, yet its vacuum step lies 0.26 ± 0.05 V from that of the stack with no layer, for an unknown cause. So the zero of these shifts is unsure by about that much, and those from the blank were mostly more negative than the measured ones.", "threshold_shift_of_all_cells_V": {"mean": -0.425, "standard_error": 0.08, "cells": 123, "mean_from_the_stack_with_no_layer": -0.168}, "r2SCAN": {"vacuum_step_hafnia_less_silica_eV": -1.054, "slab_gap_eV": 3.96, "highest_filled_state_shares": {"O": 0.94, "Si": 0.0, "Hf": 0.05, "Pm": 0.01, "Sn": 0.0}, "lowest_empty_state_shares": {"O": 0.59, "Si": 0.06, "Hf": 0.1, "Pm": 0.04, "Sn": 0.22}, "threshold_shift_V": 0.32, "largest_force_left_eV_per_angstrom": 0.037, "dopants": {"Pm": {"effective_coordination_number": 5.36, "oxygen_bond_angstrom": 2.34, "share_of_its_oxygens_on_Si": 0.58, "share_of_its_oxygens_on_Hf": 0.58}, "Sn": {"effective_coordination_number": 5.6, "oxygen_bond_angstrom": 2.058, "share_of_its_oxygens_on_Si": 0.42, "share_of_its_oxygens_on_Hf": 0.67}}, "Si_O_Si_bridges": 37, "oxygens_on_one_Si": 22, "O_O_bonds": 0}, "structure_from_the_learned_potentials": {"cell_angstrom": [10.5, 10.5, 29.0], "elements": "O O Si O O O O O O O Si O O O Si Si O O Si Si O O Si Si O O Si O Si Si O Si Si Si Si Si O Si Si O Si O Si O O O O O Si O O O O O O Si O O O O O O O Si O O Si O O O O O O Hf Hf Hf O O O Hf O O O O O Hf O O O Hf Hf Hf O O O Hf O O O O O Hf O O O O O O O Hf O O O O Hf O Hf O O Hf Hf O O O Hf O O O O O Hf O Hf Hf Hf Hf O Hf O O O Hf O Hf O Pm Pm Pm Sn Pm O O O O O O O O Sn O Pm Pm O O O", "tags": "101000101101001011110110100000111000111111111010111100001000001000010111221122212111221111121222212112122121221211111212211122222221111211122221111111111111111111111", "positions_angstrom": [[8.431, 8.821, 9.888], [10.096, 2.97, 5.951], [1.156, 9.699, 11.219], [10.276, 7.886, 8.074], [8.275, 9.634, 7.431], [0.673, 5.413, 7.193], [8.195, 4.771, 10.267], [6.567, 9.819, 5.286], [1.075, 6.312, 9.634], [3.468, 2.255, 10.97], [7.968, 6.648, 6.3], [10.431, 3.178, 17.581], [10.433, 0.871, 7.496], [6.603, 4.826, 8.292], [1.244, 3.279, 16.614], [10.237, 1.318, 5.941], [8.978, 10.23, 14.258], [2.177, 10.464, 12.305], [7.738, 0.302, 13.459], [2.097, 5.425, 10.533], [8.426, 7.992, 5.444], [7.941, 1.899, 12.998], [4.956, 0.569, 13.882], [3.906, 7.888, 7.85], [3.466, 6.219, 10.853], [9.047, 0.356, 5.317], [1.273, 0.52, 8.327], [5.052, 3.951, 6.471], [8.095, 9.594, 5.818], [8.754, 8.41, 8.383], [5.845, 3.848, 10.815], [4.634, 7.296, 10.649], [3.012, 2.754, 9.528], [2.573, 0.771, 5.787], [4.541, 2.48, 6.922], [5.128, 10.182, 5.951], [1.561, 8.176, 11.621], [9.404, 2.72, 12.654], [8.796, 8.989, 11.476], [9.015, 7.612, 12.222], [6.611, 4.999, 9.944], [4.664, 8.225, 11.975], [0.957, 8.208, 16.4], [2.605, 4.29, 9.463], [1.419, 4.848, 11.87], [2.347, 10.496, 7.222], [0.058, 1.788, 13.316], [4.578, 6.407, 7.701], [8.837, 3.335, 9.754], [9.713, 2.788, 11.034], [6.028, 6.474, 10.388], [7.728, 2.198, 9.487], [7.896, 7.128, 7.869], [5.435, 1.147, 6.633], [3.135, 2.264, 6.125], [9.962, 4.317, 6.914], [7.579, 9.924, 12.081], [4.354, 2.448, 8.528], [2.32, 7.533, 7.612], [6.473, 6.124, 5.943], [8.878, 5.3, 6.19], [1.109, 0.936, 5.106], [4.277, 8.314, 9.382], [0.96, 6.769, 8.087], [9.624, 3.639, 8.36], [4.681, 8.892, 6.837], [5.628, 5.337, 7.094], [1.783, 1.944, 8.886], [3.78, 10.468, 5.027], [10.1, 9.97, 11.543], [4.654, 8.86, 17.964], [1.285, 10.033, 9.611], [5.837, 5.789, 21.962], [7.091, 2.287, 23.543], [0.094, 0.529, 15.106], [4.04, 3.989, 18.26], [8.56, 5.791, 22.149], [5.837, 2.288, 21.961], [5.799, 0.538, 23.918], [3.449, 7.248, 18.619], [5.798, 7.544, 23.918], [4.762, 0.545, 20.344], [4.71, 4.01, 20.274], [9.953, 7.549, 20.315], [0.545, 4.04, 23.91], [9.676, 7.539, 22.436], [2.508, 5.336, 19.002], [4.664, 7.159, 15.7], [10.151, 4.099, 20.262], [6.205, 2.255, 19.889], [3.097, 5.793, 15.213], [7.094, 9.286, 23.543], [9.918, 0.403, 19.932], [3.312, 2.29, 22.158], [5.84, 9.284, 21.96], [9.674, 4.039, 22.435], [0.545, 0.539, 23.911], [3.652, 4.648, 13.7], [8.561, 9.288, 22.15], [0.328, 8.786, 17.853], [7.041, 9.746, 17.698], [4.424, 7.542, 22.448], [6.822, 4.941, 14.666], [8.241, 7.537, 23.966], [2.986, 4.039, 23.97], [4.668, 7.57, 20.321], [5.798, 4.042, 23.918], [5.188, 2.414, 18.247], [8.239, 4.039, 23.962], [1.836, 9.288, 23.543], [2.424, 2.936, 17.713], [0.544, 7.539, 23.911], [9.363, 4.18, 13.288], [1.993, 7.648, 19.896], [6.266, 5.896, 19.934], [7.353, 4.174, 20.071], [5.626, 8.965, 16.187], [0.588, 5.783, 21.954], [7.5, 5.395, 17.738], [1.838, 5.787, 23.542], [7.093, 5.789, 23.543], [1.319, 2.113, 15.5], [7.219, 0.409, 20.022], [7.88, 2.342, 18.414], [9.675, 0.54, 22.437], [3.309, 9.292, 22.158], [2.985, 0.54, 23.973], [3.31, 5.791, 22.156], [0.584, 2.287, 21.956], [8.241, 0.538, 23.965], [4.426, 0.54, 22.449], [2.24, 7.176, 14.04], [8.889, 4.125, 18.611], [0.741, 9.25, 19.825], [5.842, 9.409, 19.735], [4.426, 4.042, 22.446], [7.052, 7.636, 16.085], [8.51, 0.526, 18.393], [6.46, 0.182, 14.586], [0.586, 9.284, 21.956], [8.558, 2.288, 22.149], [1.838, 2.289, 23.542], [2.984, 7.539, 23.971], [0.729, 5.944, 19.869], [1.528, 4.667, 15.804], [5.885, 1.365, 10.256], [2.274, 2.76, 13.059], [5.74, 3.713, 13.267], [6.131, 5.772, 16.265], [1.35, 2.077, 19.688], [5.403, 0.842, 12.372], [2.102, 0.082, 19.585], [9.646, 0.605, 16.79], [4.432, 4.578, 16.344], [2.278, 7.351, 16.887], [10.063, 5.782, 18.294], [7.15, 7.639, 19.626], [1.302, 9.498, 15.451], [3.017, 8.661, 13.005], [4.223, 9.674, 14.411], [8.708, 7.577, 17.726], [10.35, 6.263, 13.364], [10.279, 7.331, 15.726], [5.034, 5.929, 18.32], [4.25, 1.931, 14.326]]}, "structure_after_r2SCAN": {"cell_angstrom": [10.5, 10.5, 29.0], "elements": "O O Si O O O O O O O Si O O O Si Si O O Si Si O O Si Si O O Si O Si Si O Si Si Si Si Si O Si Si O Si O Si O O O O O Si O O O O O O Si O O O O O O O Si O O Si O O O O O O Hf Hf Hf O O O Hf O O O O O Hf O O O Hf Hf Hf O O O Hf O O O O O Hf O O O O O O O Hf O O O O Hf O Hf O O Hf Hf O O O Hf O O O O O Hf O Hf Hf Hf Hf O Hf O O O Hf O Hf O Pm Pm Pm Sn Pm O O O O O O O O Sn O Pm Pm O O O", "tags": "101000101101001011110110100000111000111111111010111100001000001000010111221122212111221111121222212112122121221211111212211122222221111211122221111111111111111111111", "positions_angstrom": [[8.461, 8.834, 9.886], [10.096, 2.97, 5.951], [1.231, 9.774, 11.214], [10.276, 7.886, 8.074], [8.275, 9.634, 7.431], [0.673, 5.413, 7.193], [8.215, 4.809, 10.262], [6.567, 9.819, 5.286], [1.086, 6.309, 9.636], [3.496, 2.283, 10.919], [7.968, 6.648, 6.3], [11.136, 3.197, 17.134], [10.433, 0.871, 7.496], [6.603, 4.826, 8.292], [1.94, 3.213, 16.164], [10.237, 1.318, 5.941], [9.33, 10.406, 14.148], [2.2, 10.58, 12.336], [8.081, 0.466, 13.354], [2.211, 5.448, 10.431], [8.426, 7.992, 5.444], [8.275, 2.064, 12.938], [5.265, 0.741, 13.743], [3.906, 7.888, 7.85], [3.532, 6.303, 10.696], [9.047, 0.356, 5.317], [1.273, 0.52, 8.327], [5.052, 3.951, 6.471], [8.095, 9.594, 5.818], [8.754, 8.41, 8.383], [5.884, 3.876, 10.766], [4.699, 7.382, 10.611], [2.996, 2.768, 9.491], [2.573, 0.771, 5.787], [4.541, 2.48, 6.922], [5.128, 10.182, 5.951], [1.642, 8.277, 11.662], [9.723, 2.911, 12.567], [8.91, 9.016, 11.447], [9.204, 7.652, 12.171], [6.642, 5.06, 9.927], [4.716, 8.321, 11.918], [1.518, 8.162, 15.907], [2.676, 4.317, 9.351], [1.644, 4.844, 11.8], [2.347, 10.496, 7.222], [0.42, 1.973, 13.107], [4.578, 6.407, 7.701], [8.875, 3.377, 9.758], [9.888, 2.939, 10.946], [6.087, 6.536, 10.366], [7.809, 2.203, 9.548], [7.896, 7.128, 7.869], [5.435, 1.147, 6.633], [3.135, 2.264, 6.125], [9.962, 4.317, 6.914], [7.748, 9.958, 12.125], [4.354, 2.448, 8.528], [2.32, 7.533, 7.612], [6.473, 6.124, 5.943], [8.878, 5.3, 6.19], [1.109, 0.936, 5.106], [4.337, 8.382, 9.339], [0.96, 6.769, 8.087], [9.624, 3.639, 8.36], [4.681, 8.892, 6.837], [5.628, 5.337, 7.094], [1.769, 1.965, 8.86], [3.78, 10.468, 5.027], [10.173, 10.064, 11.468], [5.302, 9.01, 17.476], [1.384, 10.042, 9.602], [6.595, 5.921, 21.374], [7.85, 2.419, 22.955], [0.676, 0.529, 14.586], [4.726, 4.053, 17.728], [9.318, 5.923, 21.56], [6.596, 2.419, 21.373], [6.558, 0.67, 23.33], [4.163, 7.35, 18.071], [6.556, 7.676, 23.329], [5.512, 0.676, 19.756], [5.476, 4.157, 19.694], [10.665, 7.675, 19.731], [1.303, 4.171, 23.321], [10.434, 7.671, 21.848], [3.214, 5.436, 18.454], [5.237, 7.271, 15.251], [10.883, 4.214, 19.69], [6.942, 2.358, 19.311], [3.7, 5.84, 14.775], [7.852, 9.418, 22.955], [10.629, 0.552, 19.41], [4.07, 2.422, 21.569], [6.598, 9.416, 21.371], [10.432, 4.171, 21.847], [1.304, 0.67, 23.322], [4.169, 4.751, 13.232], [9.32, 9.42, 21.561], [0.914, 8.83, 17.308], [7.756, 9.824, 17.215], [5.182, 7.674, 21.859], [7.343, 5.112, 14.149], [8.999, 7.669, 23.378], [3.744, 4.171, 23.381], [5.387, 7.667, 19.745], [6.556, 4.173, 23.33], [5.932, 2.532, 17.668], [8.997, 4.171, 23.373], [2.595, 9.42, 22.955], [3.115, 2.948, 17.276], [1.302, 7.671, 23.322], [9.774, 4.332, 13.247], [2.704, 7.784, 19.315], [6.985, 5.972, 19.351], [8.11, 4.272, 19.538], [6.247, 9.077, 15.729], [1.346, 5.915, 21.365], [8.174, 5.521, 17.235], [2.596, 5.919, 22.954], [7.851, 5.921, 22.954], [1.989, 1.998, 15.104], [7.963, 0.531, 19.496], [8.589, 2.445, 17.834], [10.433, 0.672, 21.849], [4.068, 9.424, 21.569], [3.743, 0.672, 23.384], [4.068, 5.923, 21.568], [1.342, 2.419, 21.367], [8.999, 0.67, 23.376], [5.184, 0.672, 21.86], [2.576, 7.075, 13.746], [9.58, 4.238, 18.062], [1.47, 9.39, 19.243], [6.577, 9.527, 19.183], [5.184, 4.174, 21.858], [7.672, 7.738, 15.661], [9.211, 0.628, 17.852], [6.788, 0.377, 14.459], [1.345, 9.416, 21.367], [9.316, 2.42, 21.561], [2.597, 2.421, 22.953], [3.742, 7.671, 23.382], [1.435, 6.073, 19.282], [2.201, 4.536, 15.256], [5.862, 1.584, 10.148], [2.626, 2.992, 12.968], [6.13, 3.686, 13.118], [6.761, 5.911, 15.774], [1.863, 2.18, 19.109], [5.713, 1.041, 12.242], [2.778, 0.235, 18.956], [10.502, 0.658, 16.383], [5.105, 4.621, 15.82], [2.848, 7.361, 16.419], [10.739, 5.887, 17.731], [7.862, 7.73, 19.09], [1.884, 9.382, 14.829], [3.134, 8.829, 13.039], [4.583, 9.831, 14.223], [9.333, 7.641, 17.262], [10.728, 6.37, 13.103], [10.771, 7.344, 15.295], [5.731, 6.02, 17.742], [4.614, 2.12, 14.191]]}, "notes_on_the_results": {"known_limit": "Where our DFT code holds a lanthanide's 4f shell in the core, it uses pslibrary's PAW files with an added f projector. That projector was set by agreement with VASP, so a repeat in VASP isn't wholly independent. "}, "run_times": ["melt and quench of 2 cells with the learned potential PET-MAD, 64 runs (165 atoms): 2,199 to 6,314 s each on 4 vCPUs (AMD EPYC, Intel Xeon).", "r²SCAN relaxation in our DFT code, 126 runs (165 atoms): 157 to 1,215 s each on 16 vCPUs (AMD EPYC, Intel Xeon).", "HSE06 single point in our DFT code, 4 runs (165 atoms): 413 to 1,012 s each on 16 vCPUs (AMD EPYC, Intel Xeon)."]}